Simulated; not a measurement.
{"formula": "GaP2O6F", "space_group": "C2/c", "property": "surface energy and band edges", "of": {"face": "(1 0 -1)", "termination": "PO, with GaO4F at 0.31 Å beneath it as cut"}, "method": {"name": "r²SCAN on a slab, with HSE06 for the band edges that are marked so", "program": "dft", "known_error": "In our tests on ten faces, ionisation energies were on average 0.4 eV off in HSE06 and 0.8 in r²SCAN, and up to 1.1 and 1.7 too low (MgO), and seven faces' affinities 0.3 and 0.4 eV off on average, and up to 0.9 and 1.2; the surface energy is untested."}, "notes": ["The cut parts groups that share a corner in the crystal, and leaves the bridging O on only one of them. Such a face may bond again in a way that wasn't found, and lie much lower.", "The band edges are the crystal's own, and leave out the face's states in the gap.", "The cut breaks 3.3 Ga–F (2.10 Å) and 3.3 P–O (1.57 Å) bonds per nm², for the two new faces together.", "The slab is bare and stoichiometric. A learned potential (PET-OMat) chose its cut and starting positions, from which r²SCAN relaxed it, with its middle held. A reconstruction may have been missed.", "The remaining notes are on the crystal's structure and ground state.", "The gap in r²SCAN is typically 20 to 30% too narrow, by our tests."], "caution": "Some of these results are doubtful; see the notes after them.", "structure": {"cell": {"a": 10.956, "b": 11.875, "c": 4.208, "beta": 111.11}, "sites": [["Ga", "4e", 0, 0.2237, 0.25], ["P", "8f", 0.2322, 0.4203, 0.5541], ["O", "8f", 0.1279, 0.1073, 0.369], ["O", "8f", 0.1324, 0.3369, 0.3649], ["O", "8f", 0.2045, 0.4575, 0.8809], ["F", "4e", 0, 0.774, 0.25]], "relaxed_in": "r²SCAN", "starting_structure": "a calculated one from the Alexandria database", "slab": {"atoms": 160, "thickness_A": 16.8, "surface_cell": {"a": 10.22, "b": 11.88, "gamma": 90.0}}}, "values": {"surface_energy_J_per_m2": 1.01, "ionisation_energy_eV": 10.36, "electron_affinity_eV": 4.72, "ionisation_energy_hse06_eV": 11.27, "electron_affinity_hse06_eV": 4.37, "gap_at_face_eV": 3.42, "filled_surface_states_above_valence_top_eV": 2.22, "tensile_surface_stress_averaged_over_directions_N_per_m": -1.2, "outer_atoms_move_out_from_slab_middle_A": {"P": -0.85, "O": 0.74}}, "ground_state": {"method": "r²SCAN", "program": "dft", "energy_above_hull_meV_per_atom": 73, "magnetic_order": "none"}, "notes_on_the_results": {"notes": ["Relaxed in a learned potential, the crystal itself gains a little by distorting, which may have lowered this surface energy by up to 0.07 J/m².", "The face's states suggest that broken P–O bonds are left dangling, and a face that rebonds can have a far lower energy and other band edges."]}, "run_times": {"this_property": ["The learned potential PET-OMat, first guess at the structure, which DFT may not use (20 atoms): 11 s on 4 vCPUs (AMD EPYC).", "The learned potential PET-OMat, screening and relaxations of candidate slabs, 3 runs (at most 128 atoms): from 1.8 min (1 face) to 18 min (15 faces) on 16 vCPUs (AMD EPYC), summing to 23 min.", "r²SCAN relaxation in a fixed cell, 8 runs (cell with vacuum): from 27 s (40 atoms, 8 k-points, 6 steps) to 3.0 min (160 atoms, 4 k-points, 12 steps) on 16 vCPUs, summing to 13 min.", "r²SCAN single point, 10 runs (cell with vacuum): from 8 s (40 atoms, 15 k-points) to 89 s (160 atoms, 4 k-points) on 16 vCPUs, summing to 7.4 min.", "r²SCAN single point, 4 runs: from 20 s (20 atoms, 48 k-points) to 37 s (40 atoms, 6 k-points, cell with vacuum) on 4 vCPUs (Intel Xeon), summing to 1.9 min.", "r²SCAN single point with band energies, 4 runs (cell with vacuum): from 45 s (60 atoms, 15 k-points, bands at 35 k-points) to 5.7 min (120 atoms, 9 k-points, bands at 17 k-points) on 16 vCPUs (Intel Xeon), summing to 13 min.", "r²SCAN single point with band energies, 2 runs (20 atoms, bands at 1 k-point): 19 s (24 k-points) and 19 s (30 k-points) on 4 vCPUs (Intel Xeon).", "HSE06 single point (20 atoms, 24 k-points): 15 s on 16 vCPUs (AMD EPYC).", "HSE06 single point, 3 runs (cell with vacuum): from 58 s (40 atoms, 6 k-points) to 4.2 min (100 atoms, 4 k-points) on 16 vCPUs (Intel Xeon), summing to 8.4 min.", "Together these used 18 vCPU-hours.", "These runs were for 4 cuts of its faces together."]}}